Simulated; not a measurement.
{"formula": "ZnSe2O5", "space_group": "Pbcn", "property": "elastic stiffness", "method": {"name": "r²SCAN, from the stresses under strains of about 1% with the atoms relaxed, at 0 K", "program": "dft", "known_error": "In our tests of r²SCAN on semiconductors and insulators without moments, the bulk modulus was typically 6% from the measured one (167 crystals), and the shear modulus 4%, mostly too high (57)."}, "notes": ["The constants are the independent ones, in Voigt's notation, with x along a and y in the plane of a and b.", "The first three moduli are a polycrystal's, as Hill's means of Reuss's and Voigt's bounds, and they give the sound speeds and the Debye temperature. The hydrostatic bulk modulus is a single crystal's, in the limit of zero pressure. The minimum conductivity is Cahill's estimate of what vibrations alone would carry in the same solid fully disordered, at high temperature, and isn't the crystal's.", "An elastically stable crystal can still have unstable vibrations.", "The remaining notes are on the crystal's structure and ground state.", "The gap in r²SCAN is typically 20 to 30% too narrow, by our tests."], "structure": {"cell": {"a": 6.801, "b": 10.436, "c": 6.055}, "sites": [["Zn", "4c", 0, 0.0597, 0.25], ["Se", "8d", 0.1319, 0.3453, 0.0296], ["O", "4c", 0, 0.4309, 0.25], ["O", "8d", 0.1579, 0.0668, 0.5448], ["O", "8d", 0.1951, 0.2097, 0.1569]], "relaxed_in": "r²SCAN", "starting_structure": "a calculated one from the Materials Project"}, "values": {"bulk_modulus_GPa": 69.8, "shear_modulus_GPa": 31.0, "young_modulus_GPa": 80.9, "poisson_ratio": 0.31, "elastically_stable": true, "elastic_constants_GPa": {"C11": 114, "C12": 49.2, "C13": 52.0, "C22": 126, "C23": 54.4, "C33": 85.1, "C44": 29.0, "C55": 42.4, "C66": 31.7}, "density_g_per_cm3": 4.69, "hydrostatic_bulk_modulus_GPa": 68.9, "bulk_modulus_bounds_GPa": [68.9, 70.7], "shear_modulus_bounds_GPa": [30.0, 31.9], "universal_anisotropy_index": 0.35, "bulk_over_shear_modulus": 2.25, "young_moduli_along_x_y_z_GPa": [79.8, 87.8, 51.6], "linear_compressibilities_along_x_y_z_per_TPa": [4.08, 3.25, 7.18], "longitudinal_sound_speed_km_per_s": 4.87, "transverse_sound_speed_km_per_s": 2.57, "mean_sound_speed_km_per_s": 2.87, "debye_temperature_K": 360, "minimum_lattice_thermal_conductivity_W_per_m_K": 0.99}, "ground_state": {"method": "r²SCAN", "program": "dft", "energy_above_hull_meV_per_atom": 0, "magnetic_order": "none"}, "run_times": {"this_property": ["r²SCAN relaxation in a fixed cell for the elastic constants, 7 runs (32 atoms, 48 k-points): from 17 s (3 steps) to 55 s (7 steps) on 16 vCPUs (AMD EPYC), summing to 4.5 min."]}}